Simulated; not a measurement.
{"formula": "SrZrSe3", "space_group": "Pnma", "property": "large polarons", "method": {"name": "r²SCAN+rVV10, by Fröhlich's model and Feynman's solution of it, from the band masses, the Born charges and the vibrations at Γ, with the response to a field in r²SCAN", "program": "dft", "known_error": "In our tests on six simple semiconductors and halides, the electrons' coupling lay within 20% of the value that follows from measurements in five (listed by Devreese, arXiv:cond-mat/0004497) and was half of it in CuCl (whose measured phonon we took from memory), and holes, edges of d or f bands and compounds of Pb, Bi or Po weren't tested."}, "notes": ["Spin–orbit coupling is left out. Where an edge is made of the levels of Se, other than s levels, it can change that carrier's mass severalfold, and the other values change with the mass.", "Masses are in electron masses, at the polar phonons' energy from each band edge, and α is the Fröhlich coupling. The model leaves out short-range forces, which can trap a carrier whatever its α."], "caution": "Some of these results are doubtful; see the notes after them.", "values": {"electron_frohlich_coupling": 1.48, "electron_polaron_binding_meV": 38, "electron_polaron_mass_m_e": 0.77, "hole_frohlich_coupling": 1.22, "hole_polaron_binding_meV": 31, "hole_polaron_mass_m_e": 0.51, "mean_longitudinal_polar_phonon_meV": 25}, "structure": {"cell": {"a": 8.955, "b": 3.968, "c": 14.495}, "sites": [["Sr", "4c", 0.0619, 0.25, 0.1782], ["Zr", "4c", 0.3293, 0.25, 0.9429], ["Se", "4c", 0.2082, 0.25, 0.7813], ["Se", "4c", 0.3398, 0.25, 0.5139], ["Se", "4c", 0.4815, 0.25, 0.108]], "relaxed_in": "r²SCAN+rVV10", "starting_structure": "a calculated one from the Materials Project"}, "ground_state": {"method": "r²SCAN+rVV10", "program": "dft", "energy_above_hull_meV_per_atom": 0, "magnetic_order": "none"}, "notes_on_the_results": {"notes": ["ε∞ is 8.38 and ε₀ is 26.4, and 1/ε∞ − 1/ε₀, as a mean over directions, is 0.0788. The longitudinal polar modes that screen most lie between 18 and 34 meV.", "Electrons, at Γ: the conductivity mass is 0.56, and α uses ⟨√m⟩² = 0.64. Summed over the polar modes, α is 1.48, and with a mean phonon of 25 meV the length √(ħ/2mω) is 15.5 Å. The polaron is bound by 37.7 meV, and its mass is 0.77. With the band's anisotropy, the coupling is taken to add to the polaron's mass as α = 1.72 would in a round band. By direction and band, the masses run from about 0.30 to 1.4 or more, so one mass stands for them only roughly.", "Holes, at Γ: the conductivity mass is 0.40, and α uses ⟨√m⟩² = 0.44. Summed over the polar modes, α is 1.22, and with a mean phonon of 25 meV the length √(ħ/2mω) is 18.5 Å. The polaron is bound by 31.5 meV, and its mass is 0.51. With the band's anisotropy, the coupling is taken to add to the polaron's mass as α = 1.38 would in a round band. By direction and band, the masses run from about 0.25 to 1.1 or more, so one mass stands for them only roughly.", "With so narrow a calculated gap, ε∞ and a light band's mass can be far off, and the polarons' values with them.", "The remaining notes are on the crystal's structure and ground state.", "In r²SCAN+rVV10, a gap as narrow as this crystal's is often half the real one, or less."]}, "run_times": {"this_property": ["r²SCAN+rVV10 finite-difference Γ-point phonons with their ground state (20 atoms, 84 k-points): 4.8 min on 16 vCPUs (AMD EPYC).", "r²SCAN DFPT permittivity and Born charges with their ground state (20 atoms, 84 k-points, further k-points of its own for the field's response): 17 min on 4 vCPUs (Intel Xeon Platinum 8488C).", "r²SCAN+rVV10 single point with band energies (20 atoms, 48 k-points, bands at 56 k-points): 24 s on 16 vCPUs (AMD EPYC).", "Together these used 2.5 vCPU-hours."]}}